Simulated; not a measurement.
{"formula": "Zn2Ga3Al2", "space_group": "Immm", "property": "electric field gradients and quadrupole couplings", "method": {"name": "r²SCAN", "program": "dft", "known_error": "In our tests on 74 crystals, 83 quadrupole couplings of various elements lay typically 10% from the measured ones, and within 25% four times in five, though small ones can be far off."}, "notes": ["The gradients are for atoms at rest. Vzz is the tensor's principal value of largest size. A coupling is the size of eQVzz/h, for the isotope's tabulated quadrupole moment Q (Stone, IAEA, INDC(NDS)-0833, 2021). A site's number counts its element's sites in the structure's order."], "caution": "Some of these results are doubtful; see the notes after them.", "structure": {"cell": {"a": 3.864, "b": 4.139, "c": 15.038}, "sites": [["Zn", "4i", 0, 0, 0.397], ["Ga", "2b", 0, 0.5, 0.5], ["Ga", "4j", 0.5, 0, 0.2618], ["Al", "4i", 0, 0, 0.1203]], "relaxed_in": "r²SCAN", "starting_structure": "a calculated one from the Alexandria database"}, "values": {"sites": {"Zn": {"Vzz_1e21_V_per_m2": -3.26, "asymmetry": 0.11, "isotope": "67Zn", "quadrupole_coupling_size_MHz": 9.63, "highest_NQR_line_MHz": 2.88}, "Ga1": {"Vzz_1e21_V_per_m2": -1.9, "asymmetry": 0.09, "isotope": "69Ga", "quadrupole_coupling_size_MHz": 7.87, "highest_NQR_line_MHz": 3.94}, "Ga2": {"Vzz_1e21_V_per_m2": -1.84, "asymmetry": 0.01, "isotope": "69Ga", "quadrupole_coupling_size_MHz": 7.62, "highest_NQR_line_MHz": 3.81}, "Al": {"Vzz_1e21_V_per_m2": 0.4, "asymmetry": 0.32, "Vzz_axis": "along b", "isotope": "27Al", "quadrupole_coupling_size_MHz": 1.42, "highest_NQR_line_MHz": 0.417}}}, "ground_state": {"method": "r²SCAN", "program": "dft", "energy_above_hull_meV_per_atom": 100, "magnetic_order": "none"}, "notes_on_the_results": {"notes": ["At Al, a coarser mesh of k-points changes the gradient by 7%.", "By Löwdin's projections, Al's p orbital along the axis of Vzz holds 0.77 electrons, and the two across it 0.69 each on average. These counts move charge from anions to cations, so they compare only between sites with like neighbours, and to about 0.03 electron. So small an imbalance says little about the gradient.", "At Zn, Ga1 and Ga2, a coarser mesh of k-points may change the gradient by up to a quarter, or by 0.04 × 10²¹ V/m² where it is small.", "The remaining notes are on the crystal's structure and ground state.", "The crystal's relaxation began in space group C2/m with 7 atoms in the primitive cell, and ended within 0.03 Å of the higher symmetry of space group Immm."]}, "run_times": {"this_property": ["r²SCAN single point with electric field gradients, 2 runs (7 atoms): 19 s (1,728 k-points) and 42 s (3,456 k-points) on 16 vCPUs (Intel Xeon).", "r²SCAN single point (7 atoms, 800 k-points): 13 s on 16 vCPUs (AMD EPYC).", "Together these used 20 vCPU-minutes."]}}